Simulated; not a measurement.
{"formula": "PuO2(OH)2", "space_group": "C2/m", "property": "band gap", "method": {"name": "HSE06, without phonons or spin–orbit coupling", "program": "dft", "known_error": "We have no test on such magnets, and in our tests on four magnetic dioxides of actinides HSE06 missed the measured gap by 0.3 eV on average."}, "notes": ["Whether the gap is direct is judged in the zone of the magnetic cell, which is twice as large as the crystal's primitive cell and folds its bands.", "Spin–orbit coupling, which is left out, splits a partly filled f shell, and may change this gap markedly.", "The remaining notes are on the crystal's structure and ground state.", "A partly filled 5f shell has several states in r²SCAN, and a calculation can end in one that is up to 0.1 eV per atom above the lowest, with another gap and another ranking of the magnetic orders.", "r²SCAN puts the filled 5f levels of plutonium too high and the empty ones too low, so the real gap may be much wider than r²SCAN's, as it was by 1.5 to 2 eV in our tests of three dioxides.", "r²SCAN+rVV10 can choose the wrong magnetic order, or give one to a crystal that really has none."], "caution": "The crystal's structure or ground state is in some doubt; see the notes after the results.", "structure": {"cell": {"a": 7.122, "b": 4.197, "c": 5.65, "beta": 113.75}, "sites": [["Pu", "2a", 0, 0, 0], ["O", "4i", 0.1191, 0, 0.3396], ["O", "4i", 0.3032, 0, 0.9034], ["H", "4i", 0.242, 0, 0.7155]], "relaxed_in": "r²SCAN+rVV10", "starting_structure": "a calculated one from the Alexandria database"}, "values": {"band_gap_eV": 3.15, "gap_type": "direct", "least_direct_gap_eV": 3.15, "band_gap_with_spin_orbit_eV": null}, "ground_state": {"method": "r²SCAN+rVV10", "program": "dft", "energy_above_hull_meV_per_atom": 21, "band_gap_eV": 1.33, "band_gap_with_spin_orbit_eV": 1.29, "magnetic_order": "antiferromagnetic"}, "notes_on_the_results": {"notes": ["HSE06 with spin–orbit coupling isn't set up here for magnets. The change that the coupling makes in r²SCAN+rVV10 would leave a gap of 3.11 eV, but what it does to this partly filled shell there needn't hold in HSE06.", "The remaining notes are on the crystal's structure and ground state.", "The crystal's relaxation moved far from the starting structure.", "The ground state's moments on plutonium are the spins alone, without the orbital moments that spin–orbit coupling brings. The real moments on plutonium, and their order, may be quite different, or they may vanish.", "Relaxing the crystal in its magnetic order failed or led to another order, so its structure is not its own minimum.", "A run with spin–orbit coupling can settle in several states, so it was started both afresh and from the saved density of a run without the coupling. The start from the density gives the values with the coupling, since it ended 37 meV per Pu atom below the fresh start, which had a gap of 1.06 eV. A further start, from very small moments on Pu, ended no lower. These starts can't rule out a still lower state. Each run that read the density was on the DFT code, and its time includes a repeat of the run that saved it."]}, "run_times": {"this_property": ["HSE06 single point with band energies, 2 runs (14 atoms, 48 k-points, bands at 4 k-points, spin-polarised): 2.0 to 3.0 min each on 16 vCPUs (Intel Xeon).", "PBEsol+U single point, 2 runs (14 atoms, 18 k-points, spin-polarised): 15 to 16 s each on 4 vCPUs (Intel Xeon).", "PBEsol+U search for the lowest filling of the orbitals (14 atoms, 18 k-points, spin-polarised, light settings): 40 s on 4 vCPUs (Intel Xeon).", "Together these used 84 vCPU-minutes."]}}